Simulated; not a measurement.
{"material": "Fm-3m ThN(100) on Fm-3m HfN(100)", "family": "joints between two conductors", "design": {"substrate": "HfN", "film": "ThN", "fit": 1}, "method": "One abrupt interface between two stoichiometric slabs in vacuum, at 0 K, with the film strained to the substrate. Indices are on the axes of each space group's standard setting. Each crystal was relaxed beforehand in r²SCAN+rVV10 in VASP. The learned potential PET-MAD ranked its faces and endings, and with D3 chose the arrangement, and but for magnetic metals and some other magnets set the film's thinning and inner displacements and each slab's far face, which DFT holds as they are. r²SCAN+rVV10 in our DFT code (PAW, 480 eV, dipole correction) relaxed up to 6 Å on each side of the interface, and the same atoms of each slab alone, for up to three pairs of endings. The values are those of the pair with the highest work of separation less the cost of its two cuts, which is the potential's less what the bare slabs gain in DFT.", "check_against_measurements": {"summary": "The works were compared with published values for 30 pairs. The 6 pairs of solid elements, whose values rest on estimated surface energies, were 0.27 J/m² off (root mean square), but the 24 of a metal on a carbide, nitride or boride, mostly measured as liquid drops and then raised by 28% (the median by which the solid metals' calculated surface energies exceed their liquids' measured surface tensions), were 1.3 J/m² too high on average, and their differences hardly beat predicting none (1.15 against 1.26 J/m²). The work functions of 41 faces, nearly all of elements, were 0.31 eV off, and 0.11 eV too low on average. Works between other compounds, and the distance, are unchecked. About a fifth of the library was added after this comparison: most of its magnets, ordered alloys and semimetals, every crystal of over 24 atoms, and those with Pr, Nd or a noble gas.", "properties": {"work of separation": {"bar": "missed, with an error in a change of 1.18 J/m², against a bar of 0.45 and 1.44 for predicting no change", "least_change_taken_as_resolved": "1.45 J/m²"}, "contact potential": {"bar": "missed, with an error in a change of 0.41 eV, against a bar of 0.30 and 0.82 for predicting no change", "least_change_taken_as_resolved": "0.45 eV"}}}, "warnings": ["Nothing tests how far the two crystals would react in time, or whether this interface could be grown. Other faces, endings or oxygen contents can give very different values."], "substrate": {"formula": "HfN", "space_group": "Fm-3m", "lattice_lengths_A": [4.514, 4.514, 4.514], "face": "(100)", "cells_in_the_ending": 1, "outer_planes_before_relaxing": "HfN, HfN at 2.3 Å", "on_the_relaxed_bare_face": "each element's outermost atom lies at a depth of 0.0 Å for N and 0.1 Å for Hf", "bare_work_function_eV": 2.2}, "film": {"formula": "ThN", "space_group": "Fm-3m", "lattice_lengths_A": [5.16, 5.16, 5.16], "face": "(100)", "cells_in_the_ending": 1, "outer_planes_before_relaxing": "ThN, ThN at 2.6 Å", "on_the_relaxed_bare_face": "each element's outermost atom lies at a depth of 0.0 Å for Th and 0.0 Å for N", "note": "The lattice lengths are the unstrained crystal's, and the bare levels the strained film's.", "bare_work_function_eV": 2.69}, "fit": "4 cells of ThN(100) on 5 of HfN(100), with [01-1] along [01-3], in 50.9 Å² and 100 atoms; the film is strained by −2.2% and −2.2% in the plane and +1.9% along its normal", "values": {"work_of_separation_J_per_m2": 1.38, "shortest_distance_across_A": 2.14, "contact_potential_eV": 0.5}, "standard_errors": {}, "definitions": {"work_of_separation_J_per_m2": "The energy to part the interface into two relaxed slabs, with the film still strained.", "shortest_distance_across_A": "The shortest distance between an atom of the substrate and one of the film.", "contact_potential_eV": "The film's work function less the substrate's, on the bare faces that join."}, "search": ["the learned potential PET-MAD, with D3's dispersion, relaxed 32 placings, and has a work of separation of 1.28 J/m² for this one", "HfN ends, before relaxing and in one cell of its face, in HfN, HfN at 2.3 Å", "ThN ends, before relaxing and in one cell of its face, in ThN, ThN at 2.6 Å"], "other_endings": [], "bonding": "shortest distance across 2.14 Å (N–Hf, the film's atom first); contacts within 1.17 times their covalent radii and 0.7 Å of both atoms' shortest: N–Hf 2.0 per nm² at 2.14 Å, Th–N 7.9 per nm² at 3.06–3.08 Å, Th–Hf 7.9 per nm² at 3.31–3.32 Å", "structure": {"cell_A": [[3.192, 6.384, 0.0], [-6.384, 3.192, 0.0], [0.0, 0.0, 38.4]], "symbols": "Hf N Hf N Hf N Hf N Hf N Hf N Hf N Hf N Hf N Hf N Hf N Hf N Hf N Hf N Hf N Hf N Hf N Hf N Hf N Hf N Hf N Hf N Hf N Hf N Hf N Hf N Hf N Hf N Hf N Hf N Th N Th N Th N Th N Th N Th N Th N Th N Th N Th N Th N Th N Th N Th N Th N Th N Th N Th N Th N Th N", "substrate_atoms": 60, "positions_from_the_learned_potential_A": [[-1.59, 4.79, 7.1], [-3.19, 3.19, 6.9], [-3.19, 3.19, 9.26], [-1.59, 4.79, 9.24], [-1.6, 4.79, 11.51], [-3.19, 3.19, 11.51], [-3.19, 3.2, 13.78], [-1.59, 4.79, 13.77], [-1.57, 4.78, 16.04], [-3.19, 3.2, 16.03], [-3.25, 3.22, 18.17], [-1.58, 4.83, 18.38], [-1.59, 7.98, 7.1], [-3.19, 6.38, 6.9], [-3.19, 6.38, 9.26], [-1.59, 7.98, 9.24], [-1.6, 7.98, 11.51], [-3.19, 6.38, 11.51], [-3.2, 6.38, 13.78], [-1.6, 7.98, 13.72], [-1.6, 7.98, 15.96], [-3.19, 6.38, 16.02], [-3.14, 6.38, 18.16], [-1.59, 7.98, 18.17], [-4.78, 4.79, 7.1], [-6.38, 3.19, 6.9], [-6.38, 3.19, 9.26], [-4.78, 4.79, 9.24], [-4.79, 4.79, 11.51], [0.0, 0.0, 11.51], [-0.0, 0.01, 13.78], [-4.79, 4.79, 13.76], [-4.82, 4.81, 16.03], [3.18, 6.39, 16.02], [-3.19, 9.52, 18.15], [-4.81, 4.76, 18.37], [1.6, 4.79, 7.1], [0.01, 3.19, 6.9], [0.0, 3.19, 9.26], [1.6, 4.79, 9.24], [1.6, 4.79, 11.51], [-0.0, 3.19, 11.51], [-0.0, 3.19, 13.79], [1.6, 4.79, 13.76], [1.58, 4.76, 16.04], [-0.0, 3.19, 16.13], [-0.02, 3.19, 18.58], [1.63, 4.76, 18.38], [-1.59, 1.6, 7.1], [0.01, 6.38, 6.9], [0.0, 6.38, 9.26], [-1.59, 1.6, 9.24], [-1.6, 1.6, 11.51], [-0.0, 6.38, 11.51], [0.0, 6.38, 13.78], [-1.6, 1.6, 13.76], [-1.58, 1.62, 16.04], [0.01, 6.39, 16.03], [0.03, 6.44, 18.18], [-1.63, 1.62, 18.38], [-2.51, 2.38, 31.5], [-0.12, 3.18, 31.41], [-0.12, 3.17, 28.93], [-2.51, 2.38, 29.07], [-2.52, 2.38, 26.38], [-0.12, 3.18, 26.38], [-0.11, 3.18, 23.79], [-2.52, 2.38, 23.75], [-2.46, 2.21, 21.22], [-0.08, 3.18, 20.83], [-0.91, 5.57, 31.5], [1.48, 6.37, 31.41], [1.48, 6.37, 28.93], [-0.92, 5.57, 29.07], [-0.92, 5.57, 26.38], [1.47, 6.37, 26.38], [1.47, 6.36, 23.85], [-0.92, 5.57, 23.74], [-1.09, 5.51, 21.17], [1.45, 6.37, 21.44], [-5.7, 3.97, 31.5], [-3.31, 4.78, 31.41], [-3.31, 4.77, 28.93], [-5.7, 3.97, 29.07], [-5.71, 3.97, 26.38], [-3.31, 4.77, 26.38], [-3.31, 4.77, 23.85], [-5.7, 3.97, 23.75], [-5.52, 4.02, 21.22], [-3.31, 4.75, 21.44], [-4.11, 7.17, 31.5], [-1.71, 7.97, 31.41], [-1.71, 7.96, 28.93], [-4.11, 7.17, 29.07], [-4.11, 7.17, 26.38], [-1.72, 7.96, 26.38], [-1.72, 7.96, 23.86], [-4.11, 7.17, 23.74], [-4.14, 7.37, 21.16], [-1.7, 7.98, 21.51]], "relaxed_positions_A": [[-1.59, 4.79, 7.1], [-3.19, 3.19, 6.9], [-3.19, 3.19, 9.26], [-1.59, 4.79, 9.24], [-1.6, 4.79, 11.51], [-3.19, 3.19, 11.51], [-3.18, 3.19, 13.8], [-1.61, 4.79, 13.74], [-1.57, 4.76, 16.02], [-3.22, 3.2, 16.06], [-3.23, 3.21, 18.2], [-1.59, 4.81, 18.33], [-1.59, 7.98, 7.1], [-3.19, 6.38, 6.9], [-3.19, 6.38, 9.26], [-1.59, 7.98, 9.24], [-1.6, 7.98, 11.51], [-3.19, 6.38, 11.51], [-3.22, 6.38, 13.8], [-1.6, 7.98, 13.73], [-1.6, 7.98, 16.0], [-3.18, 6.37, 16.06], [-3.18, 6.36, 18.2], [-1.61, 7.98, 18.2], [-4.78, 4.79, 7.1], [-6.38, 3.19, 6.9], [-6.38, 3.19, 9.26], [-4.78, 4.79, 9.24], [-4.79, 4.79, 11.51], [0.0, 0.0, 11.51], [-0.0, 0.02, 13.8], [-4.78, 4.78, 13.74], [-4.83, 4.82, 16.02], [3.17, 6.36, 16.06], [-3.22, 9.55, 18.2], [-4.82, 4.77, 18.33], [1.6, 4.79, 7.1], [0.01, 3.19, 6.9], [0.0, 3.19, 9.26], [1.6, 4.79, 9.24], [1.6, 4.79, 11.51], [0.0, 3.19, 11.51], [-0.0, 3.19, 13.78], [1.6, 4.8, 13.74], [1.56, 4.75, 16.02], [-0.01, 3.19, 16.1], [-0.02, 3.19, 18.66], [1.6, 4.76, 18.34], [-1.59, 1.6, 7.1], [0.01, 6.38, 6.9], [0.0, 6.38, 9.26], [-1.59, 1.6, 9.24], [-1.6, 1.6, 11.51], [0.0, 6.38, 11.51], [-0.0, 6.36, 13.8], [-1.6, 1.59, 13.74], [-1.58, 1.63, 16.02], [0.0, 6.4, 16.06], [0.02, 6.4, 18.2], [-1.63, 1.62, 18.33], [-2.43, 2.39, 31.54], [-0.03, 3.19, 31.45], [-0.03, 3.19, 28.97], [-2.43, 2.39, 29.11], [-2.43, 2.39, 26.42], [-0.04, 3.19, 26.42], [-0.04, 3.19, 23.8], [-2.45, 2.39, 23.76], [-2.38, 2.24, 21.25], [-0.03, 3.19, 20.79], [-0.83, 5.58, 31.54], [1.56, 6.39, 31.45], [1.56, 6.38, 28.97], [-0.83, 5.58, 29.11], [-0.84, 5.58, 26.42], [1.56, 6.38, 26.42], [1.56, 6.38, 23.87], [-0.84, 5.6, 23.76], [-0.98, 5.54, 21.25], [1.56, 6.38, 21.35], [-5.62, 3.99, 31.54], [-3.22, 4.79, 31.45], [-3.23, 4.78, 28.97], [-5.62, 3.99, 29.11], [-5.62, 3.99, 26.42], [-3.23, 4.79, 26.42], [-3.23, 4.79, 23.87], [-5.62, 3.97, 23.77], [-5.47, 4.04, 21.25], [-3.22, 4.78, 21.35], [-4.02, 7.18, 31.54], [-1.63, 7.98, 31.45], [-1.63, 7.98, 28.97], [-4.02, 7.18, 29.11], [-4.03, 7.18, 26.42], [-1.63, 7.98, 26.42], [-1.63, 7.98, 23.9], [-4.01, 7.18, 23.76], [-4.07, 7.33, 21.25], [-1.62, 7.98, 21.51]], "largest_force_eV_per_A": 0.025}, "run_times": ["structure search with the learned potential PET-MAD and D3 (100 atoms): 93 s on 16 vCPUs (Intel Xeon).", "r²SCAN+rVV10 relaxation of a slab in our DFT code, 2 runs (40 to 100 atoms): 234 to 3,073 s each on 16 vCPUs (Intel Xeon).", "r²SCAN+rVV10 single point of a slab in our DFT code, 2 runs (40 to 100 atoms): 254 to 2,517 s each on 16 vCPUs (AMD EPYC, Intel Xeon).", "r²SCAN+rVV10 relaxation of a slab in our DFT code (60 atoms): 59 s on 16 vCPUs (Intel Xeon).", "r²SCAN+rVV10 single point of a slab in our DFT code (60 atoms): 132 s on 16 vCPUs (AMD EPYC)."]}